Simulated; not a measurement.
{"formula": "Ge(SO3)2", "space_group": "P2_1/c", "property": "point defect", "of": {"defect": "F on O's site", "site": ["O", "4e", 0.3035, 0.7152, 0.5857]}, "method": {"name": "HSE06 supercell at one k-point, with the atoms held where r²SCAN left them after a search in PBEsol, and corrected for its size", "program": "VASP 6.6.1, with our DFT code for the band gap and the permittivities, and pydefect 0.10.1 for the correction"}, "notes": ["Charges from +1 to −1 were calculated, in a supercell of 72 atoms whose images lie 9.8 Å apart. There, at one mean-value k-point, away from Γ, VASP relaxed twelve defect structures with PBEsol, and then, with r²SCAN, the best at each charge that the defect held. A relaxation stops, often at its first step in the second functional, once it is predicted to gain under 4 meV more in the first or 8 meV in the second, and that gain is counted. One that runs out of steps may have up to 50 meV left. The size correction (after Kumagai and Oba) uses a static permittivity of 6.0 to 8.7 by axis. Of three sites it is on the one that is lowest at a charge of +1, by 0.01 and 0.14 eV in PBEsol. Its other charges were started only there, and on another site its levels may differ.", "Only the nearest neighbours are listed, so longer bonds may be left out.", "The remaining notes are on the crystal's structure and ground state.", "The gap in r²SCAN is typically 20 to 30% too narrow, by our tests."], "caution": "Some of these results are doubtful; see the notes after them.", "structure": {"cell": {"a": 4.907, "b": 6.643, "c": 8.67, "beta": 123.88}, "sites": [["Ge", "2a", 0, 0, 0], ["S", "4e", 0.32, 0.1866, 0.8086], ["O", "4e", 0.206, 0.0934, 0.2457], ["O", "4e", 0.2771, 0.1717, 0.9733], ["O", "4e", 0.3035, 0.7152, 0.5857]], "relaxed_in": "r²SCAN", "starting_structure": "a guess, made by putting other elements into another crystal's structure, and relaxing or resizing it with learned potentials"}, "values": {"host_band_gap_eV": 5.07, "stable_charges": [1, 0, -1], "transition_levels": [{"charges": "+1/0", "above_valence_band_eV": 2.47, "below_conduction_band_eV": 2.59}, {"charges": "0/-1", "above_valence_band_eV": 4.21, "below_conduction_band_eV": 0.85}]}, "ground_state": {"method": "r²SCAN", "program": "our DFT code", "energy_above_hull_meV_per_atom": 32, "magnetic_order": "none"}, "notes_on_the_results": {"notes": ["VASP then ran HSE06 on three of the defect's structures and on the perfect cell, with the atoms held. Those are the states that were stable in r²SCAN or might become so, and the hybrid hasn't tested any other charge. The valence-band top is the perfect cell's highest level, moved by r²SCAN's step from its k-point to the true top, and the gap of 5.1 eV is HSE06's by our DFT code.", "As the Fermi level rises through the gap, the defect's charge goes from +1 to 0, then −1. (+1/0) lies 2.47 eV above the valence-band top and 2.59 eV below the conduction-band bottom. (0/−1) lies 4.21 eV above the valence-band top and 0.85 eV below the conduction-band bottom.", "Counting from the valence-band top, the study from r²SCAN's energies, in the same gap, has (+1/0) at 2.39 eV; (0/−1) at 4.23 eV.", "At a charge of +1, it has 1 S at 1.72 Å and 1 Ge at 2.14 Å, where O had 1 S at 1.55 Å and 1 Ge at 1.89 Å. At a charge of 0, with one unpaired electron and 61% of the atoms' spin on one S, it has 1 Ge at 1.77 Å, where O had 1 S at 1.55 Å and 1 Ge at 1.89 Å (of which 1 S is now 2.46 Å away), and lies 0.3 Å off the site. At a charge of −1, it has 1 Ge at 1.76 Å, where O had 1 S at 1.55 Å and 1 Ge at 1.89 Å (of which 1 S is now 2.66 Å away), and lies 0.5 Å off the site.", "HSE06 often makes so wide a gap too narrow, by a few tenths of an eV or, in the widest, by over 2 eV, so levels may lie further from one edge or both than is given, and one just inside the true gap may be missed."], "on_the_method": {"known_error": "Twenty donors' levels were 0.13 eV from measured ones on average, but the eight deeper than 0.1 eV were 0.3 off and the worst 1.2."}}, "run_times": {"this_property": ["Our DFT code, r²SCAN single point (18 atoms, 48 k-points): 13 s on 4 vCPUs (Intel Xeon).", "Our DFT code, HSE06 single point with band energies (18 atoms, 24 k-points, bands at 1 k-point): 39 s on 16 vCPUs (AMD EPYC).", "Our DFT code, r²SCAN single point with band energies (18 atoms, 72 k-points, bands at 4 k-points): 13 s on 4 vCPUs (AMD EPYC).", "Our DFT code, r²SCAN DFPT Γ-point phonons, permittivity and Born charges with their ground state (18 atoms, 48 k-points, further k-points of its own for the field's response): 35 s on 16 vCPUs (AMD EPYC).", "pydefect, finite-size charge corrections, 13 runs: 2 to 4 s each on 4 vCPUs, summing to 32 s.", "Its runs, timed or not, include those on the perfect crystal, and the semilocal search for the defect's structures."]}}